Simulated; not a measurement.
{"formula": "SrVF7", "space_group": "P2_1/m", "property": "dielectric response", "method": {"name": "r²SCAN perturbation theory, at 0 K", "program": "dft", "known_error": "In our tests against measurements, in r²SCAN, electronic permittivities under 5, in transition metals' compounds, were typically 10% off (4 crystals), and static ones under 20 were 4% off (85, mostly measured at room temperature)."}, "notes": ["The indices and the reflectance, at normal incidence, hold well below the gap and above the vibrations, and the polarisability is by Clausius and Mossotti's relation. A single permittivity is a mean over directions, and the single index and the reflectance follow from the mean electronic permittivity. The principal indices are listed lowest first, and the birefringence is their spread.", "Tensors have x along a and y in the plane of a and b, and a Born tensor is that of the atom at its site's listed position, with a row for each direction of the field. An element's sites are numbered in the structure's order.", "The listed frequencies are harmonic, at Γ and transverse, with each degenerate set given once. Stability away from Γ wasn't calculated.", "The remaining notes are on the crystal's structure and ground state.", "The gap of a halide in r²SCAN is typically 25 to 35% too narrow, by our tests."], "structure": {"cell": {"a": 4.751, "b": 7.094, "c": 6.562, "beta": 94.73}, "sites": [["Sr", "2e", 0.0328, 0.25, 0.3232], ["V", "2e", 0.458, 0.25, 0.7851], ["F", "2e", 0.1748, 0.25, 0.9499], ["F", "2e", 0.5633, 0.25, 0.51], ["F", "2e", 0.6407, 0.25, 0.0483], ["F", "4f", 0.1886, 0.0777, 0.6483], ["F", "4f", 0.3367, 0.5409, 0.2143]], "relaxed_in": "r²SCAN", "starting_structure": "a guess, made by putting other elements into another crystal's structure, and relaxing or resizing it with learned potentials"}, "values": {"static_permittivity": 10.7, "electronic_permittivity": 2.8, "ionic_permittivity": 7.9, "refractive_index": 1.67, "principal_refractive_indices": [1.651, 1.657, 1.707], "birefringence": 0.056, "reflectance_below_the_gap": 0.063, "electronic_polarisability_Å3_per_formula_unit": 9.85, "static_permittivity_tensor": [[10.7, 0, -0.74], [0, 12.2, 0], [-0.74, 0, 9.15]], "electronic_permittivity_tensor": [[2.78, 0, 0.07], [0, 2.73, 0], [0.07, 0, 2.88]], "born_charges_e": [{"site": "Sr", "mean": 2.9, "tensor": [[2.8, 0, 0.02], [0, 2.84, 0], [0.22, 0, 3.06]]}, {"site": "V", "mean": 4.34, "tensor": [[4.3, 0, 0.21], [0, 4.26, 0], [0.08, 0, 4.45]]}, {"site": "F1", "mean": -0.96, "tensor": [[-1.24, 0, 0.71], [0, -0.46, 0], [0.72, 0, -1.18]]}, {"site": "F2", "mean": -1.06, "tensor": [[-0.92, 0, 0.47], [0, -0.56, 0], [0.45, 0, -1.69]]}, {"site": "F3", "mean": -1.07, "tensor": [[-0.86, 0, -0.65], [0, -0.53, 0], [-0.66, 0, -1.84]]}, {"site": "F4", "mean": -1.13, "tensor": [[-1.14, -0.57, -0.43], [-0.54, -1.29, -0.33], [-0.37, -0.25, -0.96]]}, {"site": "F5", "mean": -0.95, "tensor": [[-0.91, -0.72, 0.05], [-0.7, -1.49, 0.06], [-0.04, -0.08, -0.44]]}], "infrared_active_frequencies_cm-1": [78, 86, 91, 116, 127, 154, 166, 179, 309, 315, 315, 355, 361, 372, 377, 406, 409, 423, 434, 464, 511, 626, 644, 649], "permittivity_that_each_adds": [2.21, 1.31, 0.16, 1.31, 0.03, 0.22, 0.28, 0.95, 0.0, 0.05, 0.17, 0.08, 0.02, 0.0, 0.05, 0.05, 0.07, 0.01, 0.01, 0.05, 0.4, 0.11, 0.23, 0.14], "other_optical_frequencies_cm-1": [43, 80, 83, 90, 91, 105, 121, 126, 131, 152, 184, 284, 300, 316, 325, 376, 384, 393, 407, 416, 436, 443, 460, 539, 616, 639, 676], "highest_polar_longitudinal_frequency_cm-1": 731}, "ground_state": {"method": "r²SCAN", "program": "dft", "energy_above_hull_meV_per_atom": 60, "magnetic_order": "none"}, "notes_on_the_results": {"notes": ["Of the 7.90 that the ions add to the mean permittivity, 2.21 comes from the vibration at 78 cm⁻¹ (kinetic energy 69% F and 30% Sr), 1.31 from that at 86 cm⁻¹ (67% F and 31% Sr) and 1.31 from that at 116 cm⁻¹ (62% F and 37% Sr). The polar vibrations' mean frequency, weighted by what each adds and taken over inverse squares, is 106 cm⁻¹.", "The lowest optical vibration's kinetic energy is 90% F, and the highest one's 56% F and 43% V.", "The structure's symmetry forbids piezoelectricity."]}, "run_times": {"this_property": ["r²SCAN DFPT Γ-point phonons, permittivity and Born charges with their ground state (18 atoms, 72 k-points, further k-points of its own for the field's response): 57 s on 16 vCPUs (Intel Xeon)."]}}